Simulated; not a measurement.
{"formula": "C3H5ClN4O4", "space_group": "P2_1/c", "property": "band gap", "method": {"name": "HSE06, without phonons or spin–orbit coupling, but for the values that name the coupling", "program": "dft", "known_error": ""}, "notes": ["Coordinates of k are in the reciprocal axes of the conventional cell."], "values": {"band_gap_eV": 3.26, "gap_type": "direct", "valence_top_at": "zone-boundary point k = (0.5, 0, 0)", "conduction_bottom_at": "zone-boundary point k = (0.5, 0, 0)", "least_direct_gap_eV": 3.26, "band_gap_with_spin_orbit_eV": 3.26}, "structure": {"cell": {"a": 7.94, "b": 9.543, "c": 10.228, "beta": 114.62}, "sites": [["C", "4e", 0.0876, 0.2458, 0.4859], ["C", "4e", 0.1518, 0.6281, 0.4755], ["C", "4e", 0.2677, 0.1637, 0.555], ["H", "4e", 0.0694, 0.2366, 0.1818], ["H", "4e", 0.0965, 0.684, 0.6915], ["H", "4e", 0.1566, 0.5461, 0.5514], ["H", "4e", 0.1653, 0.5794, 0.3843], ["H", "4e", 0.2688, 0.6992, 0.5292], ["O", "4e", 0.1924, 0.5292, 0.8976], ["O", "4e", 0.393, 0.1182, 0.3848], ["O", "4e", 0.4126, 0.1209, 0.0482], ["O", "4e", 0.4159, 0.7204, 0.8051], ["N", "4e", 0.0234, 0.2018, 0.0777], ["N", "4e", 0.0233, 0.2402, 0.8488], ["N", "4e", 0.287, 0.0748, 0.4334], ["N", "4e", 0.4395, 0.2345, 0.1057], ["Cl", "4e", 0.2862, 0.055, 0.6947]], "relaxed_in": "r²SCAN+rVV10", "starting_structure": "a measured one from the Crystallography Open Database"}, "ground_state": {"method": "r²SCAN+rVV10", "program": "dft", "energy_above_hull_meV_per_atom": 629, "band_gap_eV": 2.12, "magnetic_order": "none"}, "notes_on_the_results": {"notes": ["Spin–orbit coupling doesn't change the gap in r²SCAN on this structure, and so is taken not to change HSE06's.", "The remaining notes are on the crystal's structure and ground state.", "Its volume ends 6% smaller than in the measured structure from which it began. The calculation leaves out thermal and zero-point expansion."]}, "run_times": {"this_property": ["HSE06 single point with band energies (68 atoms, 20 k-points, bands at 6 k-points): 48 s on 32 vCPUs (Intel Xeon).", "r²SCAN single point, 2 runs (68 atoms): 14 s (16 k-points) and 20 s (60 k-points) on 16 vCPUs (Intel Xeon).", "r²SCAN single point with band energies, 2 runs (68 atoms, 16 k-points): 26 s (bands at 5 k-points) and 28 s (bands at 51 k-points) on 16 vCPUs (Intel Xeon).", "r²SCAN+SOC single point with band energies (68 atoms, 16 k-points, with a search for the band edges over many further k-points): 53 s on 16 vCPUs (Intel Xeon).", "Together these used 63 vCPU-minutes.", "Of these, the runs added for a study of the band edges with spin–orbit coupling (methods run: r²SCAN, r²SCAN+SOC) used 38 vCPU-minutes.", "A calculation may also rest on runs that weren't added for it."]}}